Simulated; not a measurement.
{"material": "KTaO₃/PbSn₀.₅Ti₀.₅O₃ on PbSn₀.₅Ti₀.₅O₃(001)", "family": "junctions of perovskite oxides", "design": {"substrate": "PbSn0.5Ti0.5O3", "face": "001", "first": "KTaO3", "second": "PbSn0.5Ti0.5O3"}, "junction": "KTaO₃/PbSn₀.₅Ti₀.₅O₃ on PbSn₀.₅Ti₀.₅O₃(001)", "structure": "perovskite", "substrate": "PbSn₀.₅Ti₀.₅O₃", "face": "(001)", "method": {"program": "dft", "version": "0.2.0 for most permittivities and relaxations of superlattices", "settings": "PAW at 520 eV. Each layer is relaxed in r²SCAN as a strained bulk crystal. Its band edges are those of a dielectric-dependent hybrid, which is PBE0 with its share of exact exchange set once to the inverse of the layer's electronic permittivity in r²SCAN. r²SCAN adds the shifts from a finer k-mesh and from spin–orbit coupling. The potentials at the atoms of an r²SCAN superlattice line up the two layers, whose middles are held while the interfaces relax, and the barriers are the mean of its two interfaces'."}, "check_against_measurements": {"summary": "The barrier for holes was compared with five measured junctions (Schafranek et al., 2011; Treske et al., 2015; Baniecki et al., 2017; Kim et al., 2019; Hoffmann et al., 2026), which are too few for a verdict. Two of the five are photoemission values that their authors think 0.3 and 0.4 eV too small, and two more junctions were left out since laboratories disagree. Its mean error was 0.58 eV in a value, more than the measured values' mean size of 0.34 eV, and 0.43 eV in a change between two junctions, which beats predicting no change (0.73 eV) only through one of the five. Two barriers calculated as 1.1 eV were measured as 0.16 and 0.30 eV, and one calculated as −0.54 eV as 0.15 eV. HSE06, which hadn't been chosen beforehand, did better on the same five, with 0.37 eV in a value and 0.16 eV in a change. The barrier for electrons did worse than predicting no change, with a mean error of 1.2 eV on six junctions, whose values were derived from valence offsets and gaps, or from tunnelling fits that their authors call underestimates (Kim et al., 2017 and 2019; Cho et al., 2021). Alloys and the gaps are unchecked.", "properties": {"barrier for holes": {"bar": "missed, with too few cases, an error in a change of 0.43 eV, against a bar of 0.35 and 0.73 for predicting no change, and an error in a value of 0.58 eV, against a bar of 0.17", "least_change_taken_as_resolved": "0.75 eV"}}, "failed": {"barrier for electrons": "an error in a change of 0.83 eV, against a bar of 0.13 and 0.27 for predicting no change"}}, "warnings": "An alloy is one small ordered cell, the interfaces are undoped, and the atoms don't vibrate. Whether a layer could be grown, or would relax its strain, separate or take another structure, is untested. Each bulk layer keeps a centre of inversion, so a ferroelectric is calculated unpolarised. The superlattice's free planes can polarise. In five junctions with a titanate, barring their moves in the plane changed the r²SCAN line-up by up to 0.05 eV. Relaxed in the DFT code's r²SCAN, eleven alloys' lattice constants lay from 0.1% below to 0.8% above the interpolated ones, so an alloy's strains can be out by that much. Two B cations in equal amounts are in rock-salt order, whose gap may be far from a random alloy's. The layers share an AO plane at one interface and a BO₂ plane at the other, and the barriers are the mean of the two. Those planes leave no charge even where the cations' valences differ, so any electron gas is left out.", "definitions": "The barrier for electrons is the second layer's conduction edge less the first's, and that for holes is the first's valence edge less the second's. Of the four methods, the last is the result, and the only one that the check against measurements speaks of. The substrate only sets the lattice in the plane. Strain is positive under tension, against a lattice that in an alloy is interpolated linearly between calculated ones.", "barriers_from_the_first_layer_into_the_second_eV": {"r²SCAN": {"electrons": 0.618, "holes": -0.462}, "HSE06": {"electrons": 0.601, "holes": -0.697}, "dielectric-dependent hybrid": {"electrons": 0.441, "holes": -0.868}, "that hybrid with spin–orbit coupling": {"electrons": 0.418, "holes": -0.862}}, "calculated_alignment": "staggered (type II)", "layers": [{"material": "KTaO₃", "is_an_ordered_model_of_an_alloy": false, "strains_along_the_cell_vectors_in_the_plane_percent": [0.34, 0.34], "principal_strains_in_the_plane_percent": [0.34, 0.34], "strain_along_the_growth_percent": -0.11, "mean_bonds_A": {"Ta–O": 1.999}, "mean_B_O_B_angles_degrees": {"in the plane": 180.0, "across the plane": 180.0}, "electronic_permittivity_r2scan": 4.92, "share_of_exact_exchange": 0.203, "orbitals_of_the_edges_r2scan": {"valence": {"O 2p": 1.0}, "conduction": {"Ta 5d": 1.0}}, "gap_eV": {"r²SCAN": 2.602, "HSE06": 3.553, "dielectric-dependent hybrid": 3.887, "that hybrid with spin–orbit coupling": 3.742}, "structure_before_relaxing_A": {"symbols": ["O", "O", "O", "O", "O", "O", "O", "O", "O", "O", "O", "O", "Ta", "Ta", "Ta", "Ta", "K", "K", "K", "K"], "cell": [[5.662, 0.0, 0.0], [0.0, 5.662, 0.0], [0.0, 0.0, 7.963922]], "positions": [[1.27395, 1.55705, -0.199108], [4.10495, 1.27395, 0.199108], [1.55705, 4.38805, -0.199108], [4.38805, 4.10495, 0.199108], [0.283086, 0.0, 1.990981], [2.547914, 2.831, 1.990981], [1.27395, 1.55705, 4.181069], [4.10495, 1.27395, 3.782853], [1.55705, 4.38805, 4.181069], [4.38805, 4.10495, 3.782853], [-0.283086, 0.0, 5.972942], [3.114086, 2.831, 5.972942], [0.0, 0.0, 0.0], [2.831, 2.831, 0.0], [0.0, 0.0, 3.981961], [2.831, 2.831, 3.981961], [2.831, 0.0, 1.990981], [0.0, 2.831, 1.990981], [2.831, 0.0, 5.972942], [0.0, 2.831, 5.972942]]}, "structure_after_relaxing_A": {"symbols": ["O", "O", "O", "O", "O", "O", "O", "O", "O", "O", "O", "O", "Ta", "Ta", "Ta", "Ta", "K", "K", "K", "K"], "cell": [[5.662, 0.0, 0.0], [0.0, 5.662, 0.0], [0.0, 0.0, 7.970911]], "positions": [[1.415452, 1.415552, 7.970774], [4.246452, 1.415448, 0.000136], [1.415548, 4.246552, 7.970774], [4.246548, 4.246448, 0.000136], [0.000187, -3.8e-05, 1.992728], [2.830813, 2.830962, 1.992728], [1.415452, 1.415552, 3.985592], [4.246452, 1.415448, 3.985319], [1.415548, 4.246552, 3.985592], [4.246548, 4.246448, 3.985319], [5.661813, 3.8e-05, 5.978183], [2.831187, 2.831038, 5.978183], [-0.0, -0.0, 0.0], [2.831, 2.831, 0.0], [-0.0, -0.0, 3.985455], [2.831, 2.831, 3.985455], [2.831029, -4.6e-05, 1.992728], [-2.9e-05, 2.830954, 1.992728], [2.830971, 4.6e-05, 5.978183], [2.9e-05, 2.831046, 5.978183]]}}, {"material": "PbSn₀.₅Ti₀.₅O₃", "is_an_ordered_model_of_an_alloy": true, "strains_along_the_cell_vectors_in_the_plane_percent": [0.0, 0.0], "principal_strains_in_the_plane_percent": [0.0, 0.0], "strain_along_the_growth_percent": -0.33, "mean_bonds_A": {"Sn–O": 2.061, "Ti–O": 1.969}, "mean_B_O_B_angles_degrees": {"in the plane": 166.6, "across the plane": 164.1}, "electronic_permittivity_r2scan": 6.36, "share_of_exact_exchange": 0.157, "orbitals_of_the_edges_r2scan": {"valence": {"O 2p": 0.714, "Pb 6s": 0.276}, "conduction": {"O 2s": 0.193, "O 2p": 0.041, "Sn 5s": 0.128, "Ti 4s": 0.005, "Ti 3d": 0.403, "Pb 6p": 0.228}}, "gap_eV": {"r²SCAN": 2.758, "HSE06": 3.456, "dielectric-dependent hybrid": 3.459, "that hybrid with spin–orbit coupling": 3.298}, "structure_before_relaxing_A": {"symbols": ["O", "O", "O", "O", "O", "O", "O", "O", "O", "O", "O", "O", "Sn", "Ti", "Ti", "Sn", "Pb", "Pb", "Pb", "Pb"], "cell": [[5.662, 0.0, 0.0], [0.0, 5.662, 0.0], [0.0, 0.0, 8.007]], "positions": [[1.27395, 1.55705, -0.200182], [4.10495, 1.27395, 0.200182], [1.55705, 4.38805, -0.200182], [4.38805, 4.10495, 0.200182], [0.28309, 0.0, 2.00175], [2.54791, 2.831, 2.00175], [1.27395, 1.55705, 4.203682], [4.10495, 1.27395, 3.803318], [1.55705, 4.38805, 4.203682], [4.38805, 4.10495, 3.803318], [-0.28309, 0.0, 6.00525], [3.11409, 2.831, 6.00525], [0.0, 0.0, 0.0], [2.831, 2.831, 0.0], [0.0, 0.0, 4.0035], [2.831, 2.831, 4.0035], [2.831, 0.0, 2.00175], [0.0, 2.831, 2.00175], [2.831, 0.0, 6.00525], [0.0, 2.831, 6.00525]]}, "structure_after_relaxing_A": {"symbols": ["O", "O", "O", "O", "O", "O", "O", "O", "O", "O", "O", "O", "Sn", "Ti", "Ti", "Sn", "Pb", "Pb", "Pb", "Pb"], "cell": [[5.662, 0.0, 0.0], [0.0, 5.662, 0.0], [-0.02824, 0.0, 7.980373]], "positions": [[1.36568, 1.500581, 7.759483], [4.156462, 1.389417, 0.221026], [1.477299, 4.272583, 7.759347], [4.26808, 4.161419, 0.22089], [0.270528, 0.007151, 2.044269], [2.546352, 2.838151, 1.945918], [1.311342, 1.441583, 4.211213], [4.2108, 1.330419, 3.769296], [1.42296, 4.331581, 4.211077], [4.322419, 4.220417, 3.76916], [5.363232, -0.007151, 5.936104], [3.087408, 2.823849, 6.034456], [0.0, -0.0, 0.0], [2.831, 2.831, 0.0], [-0.01412, -0.0, 3.990187], [2.81688, 2.831, 3.990187], [2.86524, -0.021586, 1.991789], [-0.04836, 2.809414, 1.998397], [2.76852, 0.021586, 5.988584], [0.02012, 2.852586, 5.981976]]}}], "superlattice": {"thicknesses_A": {"KTaO₃": 21.9, "PbSn₀.₅Ti₀.₅O₃": 25.9}, "atoms_held": [1, 3, 6, 8, 11, 14, 17, 20, 23, 26, 29, 31, 34, 36, 39, 42, 45, 48, 51, 53, 56, 59, 63, 66, 70, 73, 76, 79, 82, 85, 89, 92, 95, 98, 102, 105, 108, 111, 115, 118], "structure_before_relaxing_A": {"symbols": ["O", "O", "O", "O", "O", "O", "O", "O", "O", "O", "O", "O", "O", "O", "O", "O", "O", "O", "O", "O", "O", "O", "O", "O", "O", "O", "O", "O", "O", "O", "O", "O", "O", "Ta", "Ta", "Ta", "Ta", "Ta", "Ta", "Ta", "Ta", "Ta", "Ta", "Ta", "K", "K", "K", "K", "K", "K", "K", "K", "K", "K", "K", "O", "O", "O", "O", "O", "O", "O", "O", "O", "O", "O", "O", "O", "O", "O", "O", "O", "O", "O", "O", "O", "O", "O", "O", "O", "O", "O", "O", "O", "O", "O", "O", "O", "O", "O", "O", "O", "O", "O", "Sn", "Sn", "Sn", "Ti", "Ti", "Ti", "Ti", "Ti", "Ti", "Ti", "Sn", "Sn", "Sn", "Pb", "Pb", "Pb", "Pb", "Pb", "Pb", "Pb", "Pb", "Pb", "Pb", "Pb", "Pb", "Pb"], "cell": [[5.662, 0.0, 0.0], [0.0, 5.662, 0.0], [-0.09178, 0.0, 47.856218]], "positions": [[1.323672, 1.415552, 47.856081], [1.415452, 1.415552, 7.970774], [1.415452, 1.415552, 15.941685], [4.246452, 1.415448, 7.971047], [4.246452, 1.415448, 15.941958], [1.323768, 4.246552, 47.856081], [1.415548, 4.246552, 7.970774], [1.415548, 4.246552, 15.941685], [4.246548, 4.246448, 7.971047], [4.246548, 4.246448, 15.941958], [0.000187, 5.661962, 1.992728], [0.000187, 5.661962, 9.963639], [0.000187, 5.661962, 17.93455], [2.830813, 2.830962, 1.992728], [2.830813, 2.830962, 9.963639], [2.830813, 2.830962, 17.93455], [1.415452, 1.415552, 3.985592], [1.415452, 1.415552, 11.956503], [1.415452, 1.415552, 19.927414], [4.246452, 1.415448, 3.985319], [4.246452, 1.415448, 11.95623], [4.246452, 1.415448, 19.927141], [1.415548, 4.246552, 3.985592], [1.415548, 4.246552, 11.956503], [1.415548, 4.246552, 19.927414], [4.246548, 4.246448, 3.985319], [4.246548, 4.246448, 11.95623], [4.246548, 4.246448, 19.927141], [-0.000187, 3.8e-05, 5.978183], [-0.000187, 3.8e-05, 13.949094], [2.831187, 2.831038, 5.978183], [2.831187, 2.831038, 13.949094], [2.831187, 2.831038, 21.920005], [-0.0, -0.0, 0.0], [-0.0, -0.0, 7.970911], [-0.0, -0.0, 15.941822], [2.831, 2.831, 7.970911], [2.831, 2.831, 15.941822], [-0.0, -0.0, 3.985455], [-0.0, -0.0, 11.956366], [-0.0, -0.0, 19.927277], [2.831, 2.831, 3.985455], [2.831, 2.831, 11.956366], [2.831, 2.831, 19.927277], [2.831029, 5.661954, 1.992728], [2.831029, 5.661954, 9.963639], [2.831029, 5.661954, 17.93455], [-2.9e-05, 2.830954, 1.992728], [-2.9e-05, 2.830954, 9.963639], [-2.9e-05, 2.830954, 17.93455], [2.830971, 4.6e-05, 5.978183], [2.830971, 4.6e-05, 13.949094], [2.9e-05, 2.831046, 5.978183], [2.9e-05, 2.831046, 13.949094], [2.9e-05, 2.831046, 21.920005], [1.38686, 1.500581, 23.694208], [1.35862, 1.500581, 31.674581], [1.33038, 1.500581, 39.654954], [4.149402, 1.389417, 24.136124], [4.121162, 1.389417, 32.116497], [4.092922, 1.389417, 40.09687], [4.156462, 1.389417, 0.221026], [1.498479, 4.272583, 23.694072], [1.470239, 4.272583, 31.674445], [1.441999, 4.272583, 39.654818], [4.26102, 4.161419, 24.135988], [4.23278, 4.161419, 32.116361], [4.20454, 4.161419, 40.096734], [4.26808, 4.161419, 0.22089], [0.263468, 0.007151, 25.959367], [0.235228, 0.007151, 33.93974], [0.206988, 0.007151, 41.920113], [2.539292, 2.838151, 25.861016], [2.511052, 2.838151, 33.841389], [2.482812, 2.838151, 41.821762], [1.304282, 1.441583, 28.126311], [1.276042, 1.441583, 36.106684], [1.247802, 1.441583, 44.087057], [4.20374, 1.330419, 27.684394], [4.1755, 1.330419, 35.664767], [4.14726, 1.330419, 43.64514], [1.4159, 4.331581, 28.126175], [1.38766, 4.331581, 36.106548], [1.35942, 4.331581, 44.086921], [4.315359, 4.220417, 27.684258], [4.287119, 4.220417, 35.664631], [4.258879, 4.220417, 43.645004], [5.384412, 5.654849, 21.870829], [5.356172, 5.654849, 29.851202], [5.327932, 5.654849, 37.831575], [5.299692, 5.654849, 45.811948], [3.080348, 2.823849, 29.949554], [3.052108, 2.823849, 37.929927], [3.023868, 2.823849, 45.9103], [-0.00706, -0.0, 23.915098], [-0.0353, -0.0, 31.895471], [-0.06354, -0.0, 39.875844], [2.82394, 2.831, 23.915098], [2.7957, 2.831, 31.895471], [2.76746, 2.831, 39.875844], [2.831, 2.831, -0.0], [-0.02118, -0.0, 27.905285], [-0.04942, -0.0, 35.885658], [-0.07766, -0.0, 43.866031], [2.80982, 2.831, 27.905285], [2.78158, 2.831, 35.885658], [2.75334, 2.831, 43.866031], [2.85818, 5.640414, 25.906887], [2.82994, 5.640414, 33.88726], [2.8017, 5.640414, 41.867633], [5.60658, 2.809414, 25.913495], [5.57834, 2.809414, 33.893868], [5.5501, 2.809414, 41.874241], [2.7897, 0.021586, 21.923309], [2.76146, 0.021586, 29.903682], [2.73322, 0.021586, 37.884055], [2.70498, 0.021586, 45.864428], [0.01306, 2.852586, 29.897074], [-0.01518, 2.852586, 37.877447], [-0.04342, 2.852586, 45.85782]]}, "structure_after_relaxing_A": {"symbols": ["O", "O", "O", "O", "O", "O", "O", "O", "O", "O", "O", "O", "O", "O", "O", "O", "O", "O", "O", "O", "O", "O", "O", "O", "O", "O", "O", "O", "O", "O", "O", "O", "O", "Ta", "Ta", "Ta", "Ta", "Ta", "Ta", "Ta", "Ta", "Ta", "Ta", "Ta", "K", "K", "K", "K", "K", "K", "K", "K", "K", "K", "K", "O", "O", "O", "O", "O", "O", "O", "O", "O", "O", "O", "O", "O", "O", "O", "O", "O", "O", "O", "O", "O", "O", "O", "O", "O", "O", "O", "O", "O", "O", "O", "O", "O", "O", "O", "O", "O", "O", "O", "Sn", "Sn", "Sn", "Ti", "Ti", "Ti", "Ti", "Ti", "Ti", "Ti", "Sn", "Sn", "Sn", "Pb", "Pb", "Pb", "Pb", "Pb", "Pb", "Pb", "Pb", "Pb", "Pb", "Pb", "Pb", "Pb"], "cell": [[5.662, 0.0, 0.0], [0.0, 5.662, 0.0], [-0.09178, 0.0, 47.856218]], "positions": [[1.336314, 1.344939, 47.802286], [1.415452, 1.415552, 7.970774], [1.41279, 1.401023, 15.931143], [4.246452, 1.415448, 7.971047], [4.24669, 1.400874, 15.937987], [1.321458, 4.180906, 47.778252], [1.415548, 4.246552, 7.970774], [1.414303, 4.232492, 15.933655], [4.246548, 4.246448, 7.971047], [4.24456, 4.232565, 15.94133], [0.030722, 5.624116, 2.001443], [0.000187, 5.661962, 9.963639], [0.010546, 5.650752, 17.921153], [2.811841, 2.829618, 1.992864], [2.830813, 2.830962, 9.963639], [2.816664, 2.811054, 17.923367], [1.41568, 1.396995, 3.990369], [1.415452, 1.415552, 11.956503], [1.425784, 1.383517, 19.938369], [4.2542, 1.396987, 3.974374], [4.246452, 1.415448, 11.95623], [4.240077, 1.3917, 19.892548], [1.418648, 4.231632, 4.000663], [1.415548, 4.246552, 11.956503], [1.412797, 4.224643, 19.918357], [4.250276, 4.231806, 3.98458], [4.246548, 4.246448, 11.95623], [4.246039, 4.226864, 19.881394], [-0.001819, -0.006292, 5.980868], [-0.000187, 3.8e-05, 13.949094], [2.836607, 2.820811, 5.979756], [2.831187, 2.831038, 13.949094], [2.875143, 2.74706, 21.888547], [0.00072, 0.091615, 0.047487], [0.0, 0.0, 7.970911], [0.001585, 0.050467, 15.930672], [2.831, 2.831, 7.970911], [2.830888, 2.88143, 15.939711], [0.004339, 0.053609, 4.004766], [0.0, 0.0, 11.956366], [-0.006891, 0.065165, 19.903285], [2.832327, 2.888755, 3.967972], [2.831, 2.831, 11.956366], [2.833251, 2.923259, 19.921035], [2.8334, 5.701474, 1.996091], [2.831029, 5.661954, 9.963639], [2.828816, 5.696062, 17.914293], [0.008123, 2.859651, 1.98706], [-2.9e-05, 2.830954, 9.963639], [0.000775, 2.855578, 17.916071], [2.8332, 0.012698, 5.981081], [2.830971, 4.6e-05, 13.949094], [0.000823, 2.843167, 5.980877], [2.9e-05, 2.831046, 13.949094], [-0.007116, 2.85408, 21.952699], [1.491165, 1.372847, 23.823697], [1.35862, 1.500581, 31.674581], [1.319592, 1.494233, 39.662113], [4.124313, 1.316391, 23.953654], [4.121162, 1.389417, 32.116497], [4.036253, 1.323526, 40.056563], [4.242266, 1.353889, 0.031527], [1.485329, 4.21547, 23.848458], [1.470239, 4.272583, 31.674445], [1.444194, 4.262667, 39.705421], [4.26318, 4.122192, 24.024739], [4.23278, 4.161419, 32.116361], [4.23472, 4.111846, 40.061339], [4.244654, 4.192323, 0.012573], [0.172263, -0.116259, 25.95514], [0.235228, 0.007151, 33.93974], [0.112335, -0.098304, 41.923306], [2.69317, 2.71263, 25.866887], [2.511052, 2.838151, 33.841389], [2.546352, 2.720681, 41.841269], [1.336381, 1.39378, 28.060724], [1.276042, 1.441583, 36.106684], [1.314145, 1.329069, 43.997639], [4.195388, 1.289796, 27.764188], [4.1755, 1.330419, 35.664767], [4.152777, 1.299808, 43.771405], [1.408315, 4.291075, 28.105715], [1.38766, 4.331581, 36.106548], [1.24709, 4.20248, 44.014422], [4.378841, 4.141668, 27.748577], [4.287119, 4.220417, 35.664631], [4.249831, 4.194084, 43.767955], [5.606439, 5.631278, 21.857058], [5.388318, 5.583059, 29.854773], [5.327932, 5.654849, 37.831575], [5.463898, 5.5653, 45.883717], [3.069884, 2.781765, 29.956413], [3.052108, 2.823849, 37.929927], [2.84689, 2.679957, 45.935242], [-0.007496, 0.004332, 23.907396], [-0.0353, 0.0, 31.895471], [-0.06919, 0.016851, 39.869174], [2.796955, 2.919614, 23.918895], [2.7957, 2.831, 31.895471], [2.786497, 2.85424, 39.868611], [2.854162, 2.966297, 0.069103], [-0.04704, 0.054393, 27.919346], [-0.04942, 0.0, 35.885658], [-0.051126, 0.051786, 43.872463], [2.815209, 2.854159, 27.920576], [2.78158, 2.831, 35.885658], [2.750255, 2.855189, 43.89053], [2.771883, 5.880333, 25.842755], [2.82994, 5.640414, 33.88726], [2.807045, 5.834665, 41.871365], [5.581401, 3.034564, 25.940778], [5.57834, 2.809414, 33.893868], [5.597001, 3.02816, 41.936344], [2.817831, 0.256976, 22.06835], [2.736444, 0.0896, 29.90917], [2.73322, 0.021586, 37.884055], [2.772246, 0.232767, 45.935312], [-0.008225, 2.98343, 29.873803], [-0.01518, 2.852586, 37.877447], [-0.06229, 3.069618, 45.871079]]}}, "run_times": ["r²SCAN relaxation of a strained layer in the DFT code, 4 runs (20 atoms): 19 to 148 s each on 16 vCPUs (AMD EPYC, Intel Xeon).", "r²SCAN bands and permittivity of a strained layer in the DFT code, 2 runs (20 atoms): 98 to 122 s each on 16 vCPUs (AMD EPYC).", "r²SCAN, HSE06, dielectric-dependent hybrid and spin–orbit levels of a strained layer in the DFT code, 2 runs (20 atoms): 104 to 155 s each on 16 vCPUs (AMD EPYC).", "r²SCAN relaxation of the superlattice (120 atoms): 703 s on 16 vCPUs (Intel Xeon)."]}